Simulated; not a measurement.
{"material": "amorphous Ni₈₂P₁₈", "nominal_atomic_percent": {"Ni": 82.0, "P": 18.0}, "how_its_cells_were_made": "The learned potential PET-MAD-S 1.6 cooled 6 melts of about 100 atoms (starting temperature 1400 to 1800 K) at 16 to 19 K/ps, with its pressure corrected to DFT's, to 45% of their starting temperature, and then to 300 K in a few ps. VASP, in r²SCAN at one k-point, with collinear spin from a ferromagnetic start, then relaxed each glass's atoms and volume at 0 K. So fast a quench leaves more disorder than a real glass has, and the composition may really crystallise or unmix.", "cell": "Number 2 of 6. One cell's values scatter about the glass's.", "atoms_in_the_cell": {"Ni": 82, "P": 18}, "structure": {"method": "A learned potential's quench, relaxed in r²SCAN by VASP.", "cubic_cell_side_angstrom": 10.248, "positions_angstrom": {"Ni": [[7.97, 7.0, 8.84], [7.9, 4.7, 9.7], [1.34, 1.79, 10.12], [5.59, 4.22, 9.38], [7.32, 7.88, 4.96], [5.97, 10.04, 6.28], [1.4, 8.34, 5.89], [5.87, 1.38, 1.99], [9.85, 0.31, 0.96], [7.33, 2.37, 5.93], [10.05, 5.71, 9.59], [3.69, 5.4, 0.19], [5.18, 1.83, 4.93], [5.77, 9.5, 0.81], [9.45, 0.2, 8.85], [1.97, 5.22, 8.47], [9.32, 2.59, 10.11], [9.58, 8.36, 4.61], [1.67, 2.56, 3.9], [8.66, 8.73, 7.12], [1.36, 6.87, 3.82], [4.91, 7.6, 2.38], [7.86, 10.11, 2.4], [5.44, 1.65, 9.48], [9.38, 4.44, 1.44], [3.4, 3.16, 9.67], [0.39, 4.61, 3.51], [8.25, 2.32, 2.23], [1.88, 8.33, 1.58], [5.69, 9.68, 3.73], [4.04, 3.64, 3.57], [0.34, 2.45, 1.99], [9.97, 6.12, 5.44], [3.75, 6.2, 4.03], [2.39, 6.18, 6.25], [1.35, 4.18, 0.42], [9.63, 8.42, 2.12], [2.33, 0.07, 7.18], [7.24, 7.89, 2.42], [0.53, 6.32, 1.57], [9.46, 2.58, 4.64], [4.93, 3.42, 1.31], [9.94, 0.49, 3.47], [3.13, 3.05, 5.75], [9.02, 4.74, 7.51], [3.87, 8.44, 6.36], [2.38, 7.74, 8.31], [1.96, 2.61, 7.83], [1.71, 0.45, 2.08], [0.15, 6.92, 7.57], [7.61, 0.91, 0.26], [7.8, 4.82, 5.36], [6.49, 3.39, 3.65], [2.66, 2.77, 1.75], [6.85, 10.01, 8.57], [1.88, 0.31, 4.74], [3.97, 4.38, 7.59], [6.01, 6.45, 0.44], [8.07, 8.84, 0.2], [6.23, 5.93, 3.77], [3.75, 0.95, 0.75], [10.18, 0.16, 6.25], [8.47, 6.62, 0.91], [0.86, 4.18, 6.23], [9.67, 2.36, 7.29], [1.91, 9.73, 9.72], [7.02, 4.74, 1.74], [6.27, 7.84, 7.2], [2.48, 5.11, 2.32], [4.43, 9.51, 8.51], [8.79, 6.35, 3.31], [4.78, 6.24, 6.2], [7.53, 2.47, 8.45], [4.37, 1.51, 7.22], [4.59, 6.59, 8.51], [8.09, 10.23, 5.03], [0.06, 8.12, 9.9], [6.58, 5.3, 7.52], [3.26, 8.72, 3.9], [5.38, 4.17, 5.56], [3.82, 7.96, 0.13], [3.74, 1.04, 3.23]], "P": [[3.93, 0.17, 5.44], [8.12, 0.71, 7.11], [4.78, 5.39, 2.16], [0.3, 3.75, 8.74], [8.5, 4.2, 3.43], [5.78, 3.15, 7.4], [3.16, 1.1, 8.95], [8.18, 6.64, 6.62], [6.95, 2.95, 0.41], [3.81, 9.42, 1.86], [1.93, 6.67, 10.2], [5.21, 7.73, 4.7], [1.03, 8.99, 3.5], [6.01, 8.12, 9.36], [2.28, 4.72, 4.59], [0.62, 9.03, 7.91], [7.02, 1.31, 3.85], [1.09, 1.97, 5.91]]}}, "density": {"method": "The volume that VASP's r²SCAN gave after the learned potential's quench.", "known_error": "Against 31 measured amorphous metals it was 3% high on average, and its root-mean-square error in a change was 9%.", "g_per_cm3": 8.28}}